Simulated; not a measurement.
{"formula": "LiTlRuBr6", "space_group": "P312", "property": "relaxed structure and formation energy", "method": {"name": "r²SCAN+rVV10", "program": "our DFT code"}, "notes": ["A learned potential took the relaxation's first steps, and DFT finished it. No distortion of lower symmetry was looked for, except any that an order of spins or orbitals brings, so the crystal may be unstable against one.", "The values with spin–orbit coupling rest on a further run, with no atom moved and the spins started along c. All the others leave it out. In our tests on six compounds, our DFT code and VASP differed by 0.01 eV per atom on average in the coupling's effect on the formation energy.", "The hull is built from a list of measured and predicted phases of these elements, in the same method. Most of those were relaxed by a learned potential and then loosely by DFT, which in a few left the potential's cell as it was.", "In our tests the cohesive energies of 22 transition metals missed by 0.4 eV per atom on average, and a compound carries its elements' errors in proportion.", "Without spin–orbit coupling, which lowers free atoms of Tl, Pb, Bi and Po, the cohesive energy is too high.", "The formation energy is relative to bcc Li, hcp Tl, hcp Ru and solid Br₂.", "Our list of phases has no other structure of this formula, so none was compared.", "Its gap is called direct or indirect in the zone of the magnetic cell, which is twice as large as the crystal's primitive cell and folds its bands.", "Without a U, the gap in r²SCAN+rVV10 of a compound with moments on an open d shell can be several times too narrow.", "The magnetic orders were compared without spin–orbit coupling, which is strong on Ru, and can change which is lowest.", "r²SCAN+rVV10 can choose the wrong magnetic order, or give one to a crystal that really has none."], "values": {"formation_energy_eV_per_atom": -0.765, "energy_above_hull_meV_per_atom": 55, "cohesive_energy_eV_per_atom": 2.94, "band_gap_eV": 0.4, "gap_is_direct": false, "least_direct_gap_eV": 0.45, "density_g_per_cm3": 4.95, "volume_Å3_per_atom": 29.49, "magnetic_order": "antiferromagnetic", "kind_of_order_is_decided_in_this_method": true, "net_moment_μB_per_formula_unit": 0.0, "formation_energy_with_spin_orbit_eV_per_atom": -0.746, "band_gap_with_spin_orbit_eV": 0.32, "dimensions_of_bonding": 3, "is_polar": false, "nearest_neighbours_Å": {"Ru–Br": 2.49, "Li–Br": 2.66, "Tl–Br": 3.17}, "neighbours": {"Li": "6 Br at 2.66 Å [LiBr₆ octahedron, angles 79 to 97°]", "Tl": "6 Br at 3.17 Å [TlBr₆ octahedron, angles 87 to 96°]", "Ru": "6 Br at 2.49 Å [RuBr₆ octahedron, angles 85 to 97°]", "Br": "1 Ru at 2.49 Å, 1 Li at 2.66 Å and 1 Tl at 3.17 Å"}, "shortest_distances_of_other_pairs_Å": {"Li–Ru": 3.89}, "lowest_mixture_of_other_formulas": [{"formula": "Tl2RuBr6", "space_group": "P2_1/c", "share_of_atoms": 0.5, "formation_energy_eV_per_atom": -0.677, "structure_is_from": "Alexandria"}, {"formula": "RuBr4", "space_group": "Pbca", "share_of_atoms": 0.278, "formation_energy_eV_per_atom": -0.344, "structure_is_by_analogy": true}, {"formula": "LiBr", "space_group": "Fm-3m", "share_of_atoms": 0.222, "formation_energy_eV_per_atom": -1.736, "structure_is_from": "the Materials Project"}], "energy_above_that_mixture_meV_per_atom": 55}, "structure": {"cell": {"a": 6.729, "c": 6.768}, "sites": [["Li", "1a", 0, 0, 0], ["Tl", "1d", "1/3", "2/3", 0.5], ["Ru", "1e", "2/3", "1/3", 0], ["Br", "6l", 0.3522, 0.0501, 0.7841]], "relaxed_in": "r²SCAN+rVV10", "before_relaxation": {"source": "a calculated one from the Alexandria database", "space_group": "P312", "cell": {"a": 6.847, "c": 7.094}, "sites": [["Li", "1a", 0, 0, 0], ["Tl", "1d", "1/3", "2/3", 0.5], ["Ru", "1e", "2/3", "1/3", 0], ["Br", "6l", 0.3559, 0.048, 0.795]]}}, "notes_on_the_results": {"notes": ["Through its 6 Br, Li shares edges with 3 Ru, and corners with 6 Tl. Through its 6 Br, Tl shares corners with 6 Li and 6 Ru. Through its 6 Br, Ru shares edges with 3 Li, and corners with 6 Tl.", "Spin–orbit coupling changes the gap by at most a third, and on average narrows the direct gaps by under a third of the least one, so the bands are taken not to be inverted by it."], "on_the_method": {"known_error": "On compounds with a large volume per atom in our tests, it missed measured formation enthalpies by 0.06 eV per atom and volumes by 1.7% on average. Its competing phases and elements may have used any of our builds. Put on one zero, their energies agreed within 0.13 meV per atom in nine of ten, but about one magnetic run in fifty ended in another state."}}, "run_times": {"relaxation_and_ground_state": ["The learned potential PET-MAD, first guess at the structure, which DFT may not use (9 atoms): 13 s on 4 vCPUs (AMD EPYC).", "Our DFT code, r²SCAN+rVV10 single point, 4 runs: from 4 s (9 atoms, 4×4×4 k-mesh, light settings) to 30 s (9 atoms, 4×4×4 k-mesh, spin-polarised) on 4 vCPUs, summing to 50 s.", "Our DFT code, r²SCAN+rVV10 single point, 3 runs (spin-polarised): from 11 s (9 atoms, 192 k-points) to 15 s (18 atoms, 32 k-points, light settings) on 16 vCPUs (Intel Xeon), summing to 40 s.", "Our DFT code, r²SCAN+rVV10 relaxation, 4 runs (spin-polarised): from 9 s (9 atoms, 150 k-points, 2 steps) to 25 s (18 atoms, 75 k-points, 5 steps) on 16 vCPUs (Intel Xeon), summing to 66 s.", "Our DFT code, r²SCAN+rVV10 single point with band energies, 4 runs (18 atoms, spin-polarised): from 7 s (32 k-points, bands at 12 k-points) to 47 s (75 k-points, bands at 36 k-points) on 16 vCPUs, summing to 96 s.", "Our DFT code, r²SCAN+rVV10+SOC single point with band energies, 2 runs (18 atoms, 32 k-points): 28 s (bands at 12 k-points) and 36 s (with a search for the band edges over many further k-points) on 16 vCPUs (Intel Xeon).", "Together these used 75 vCPU-minutes."]}}